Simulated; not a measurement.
{"formula": "V4O5F7", "space_group": "P1", "property": "Bader charges", "method": {"name": "r²SCAN+U (U = 1 eV on V), with Bader's analysis of the density", "program": "our DFT code", "known_error": "In our tests on over 100 crystals, our DFT code's and VASP's mean charges of an element differed by 0.01 e in the median, and by about 0.3 e at most, in perchlorates, where our DFT code's match a calculation with all the electrons."}, "notes": ["Sites are numbered by element in the order of the structure's list, and are given only where an element's atoms differ by 0.05 e or more.", "A Bader charge is not an oxidation state: in a salt it's usually smaller, and in an alloy it also counts how the atoms share the space.", "Our own script averages the atoms' charges, and gives any maximum of the density on a bond between two like atoms of a non-metal or metalloid to those atoms.", "The remaining notes are on the crystal's structure and ground state.", "In our tests on five chlorides and bromides, the gap in r²SCAN with a U was up to 1.5 eV too narrow. We have tested no fluoride, whose gap may be several eV too narrow.", "r²SCAN+U can choose the wrong magnetic order, or give one to a crystal that really has none.", "A U can give moments to a compound with one d electron that really has none, as it does the metal SrVO₃, and VO₂, whose ions really pair."], "caution": "The crystal's structure or ground state is in some doubt; see the notes after the results.", "values": {"mean_charges_e": {"V": 2.33, "O": -0.88, "F": -0.7}, "charges_of_unlike_sites_e": {"V1": 2.29, "V2": 2.42, "V3": 2.31, "V4": 2.3, "O1": -0.83, "O2": -0.9, "O3": -0.89, "O4": -0.89, "O5": -0.87}, "mean_basin_volumes_Å3": {"V": 6.9, "O": 14.6, "F": 13.7}}, "structure": {"cell": {"a": 5.141, "b": 5.249, "c": 8.841, "alpha": 106.07, "beta": 90.06, "gamma": 119.07}, "sites": [["V", "1a", 0, 0, 0], ["V", "1a", 0.2068, 0.5286, 0.7589], ["V", "1a", 0.456, 0.0182, 0.4888], ["V", "1a", 0.7378, 0.519, 0.2578], ["O", "1a", 0.0585, 0.3068, 0.8669], ["O", "1a", 0.0906, 0.7832, 0.8205], ["O", "1a", 0.0979, 0.805, 0.4114], ["O", "1a", 0.561, 0.301, 0.3681], ["O", "1a", 0.9531, 0.7884, 0.1122], ["F", "1a", 0.429, 0.2858, 0.0686], ["F", "1a", 0.4375, 0.3058, 0.6673], ["F", "1a", 0.47, 0.7862, 0.6158], ["F", "1a", 0.5869, 0.7973, 0.3211], ["F", "1a", 0.5841, 0.8001, 0.9048], ["F", "1a", 0.9288, 0.283, 0.5721], ["F", "1a", 0.9418, 0.304, 0.1607]], "relaxed_in": "r²SCAN+U (U = 1 eV on V)", "starting_structure": "a calculated one from the Materials Project"}, "ground_state": {"method": "r²SCAN+U", "program": "our DFT code", "energy_above_hull_meV_per_atom": 12, "magnetic_order": "antiferromagnetic", "kind_of_order_is_decided_in_this_method": false}, "notes_on_the_results": {"notes": ["The remaining notes are on the crystal's structure and ground state.", "Another structure of this formula, one from the Materials Project in space group P1 too but with its atoms arranged differently, lies 6 meV per atom below the crystal.", "The magnetic order is undecided, since the lowest states are too close to rank with confidence."]}, "run_times": {"this_property": ["Our DFT code, r²SCAN+U single point with Bader charges (32 atoms, 128 k-points, spin-polarised): 4.0 min on 16 vCPUs (AMD EPYC)."]}}